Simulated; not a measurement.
{"formula": "CoIr3", "space_group": "C2/m", "property": "magnetocrystalline anisotropy and orbital moments", "method": {"name": "r²SCAN with spin–orbit coupling, in the projected form, by second variation, summed by tetrahedra", "program": "dft", "known_error": "On 20 ferromagnetic metals in our tests, given their measured structures and orders, it had the measured easy direction for 16 and the anisotropy constant within a factor of two for 10, but another order can reverse its sign. r²SCAN has no unique form for spins that can tilt. On 60 random magnets with small cells, in the DFT code but with smearing, older PAW data and coarser k-meshes, the spin–orbit part in its multicollinear form, which we trust less, differed from the projected form's by a median of 21%, and had the other sign for 6. In the projected form, second variation came within 10% of self-consistent runs for 56 of the 58 of those that had both."}, "notes": ["With so heavy an element, second variation can be a third off a self-consistent result.", "The anisotropy is for 0 K, and includes the dipolar energy. We haven't tested the orbital moments against measurements.", "An element's sites are numbered as they come in the structure.", "The remaining notes are on the crystal's structure and ground state.", "r²SCAN puts the magnetic metals Cr, Fe and Co too low in energy beside many of their compounds, so one that has been made can seem unstable, most of all where that element is among its competing phases.", "r²SCAN can give a metal moments that are too large, or that the real one lacks, and can choose the wrong order."], "structure": {"cell": {"a": 8.836, "b": 2.693, "c": 4.62, "beta": 100.29}, "sites": [["Co", "2a", 0, 0, 0], ["Ir", "2d", 0, 0.5, 0.5], ["Ir", "4i", 0.2507, 0, 0.7532]], "relaxed_in": "r²SCAN", "starting_structure": "a calculated one from the Alexandria database"}, "values": {"anisotropy_constant_MJ_per_m3": 3.35, "anisotropy_energy_meV_per_magnetic_atom": 1.1, "easy_axis": "[0.33 0 1]", "hard_axis": "b", "direction_is_clear_of_the_k_point_error": true, "orbital_moments_μB": {"spins along [0.33 0 1]": {"Co": 0.068, "Ir1": 0.004, "Ir2": 0.011}, "spins along [1 0 −0.96]": {"Co": 0.066, "Ir1": 0.005, "Ir2": 0.012}}}, "ground_state": {"method": "r²SCAN", "program": "dft", "energy_above_hull_meV_per_atom": 4, "magnetic_order": "antiferromagnetic"}, "notes_on_the_results": {"notes": ["In the calculated order, spins are parallel out to 2.69 Å, and opposed in 2/3 of the Co–Co pairs at 4.62 Å and in all at 5.35 Å. The real crystal's pattern can be another.", "Spin–orbit coupling is added to the collinear state by second variation. In r²SCAN the spin moments within atomic spheres are Co ±1.96, Ir1 ±0.03, Ir2 ±0.05 μB.", "The easiest direction is [0.33 0 1]. Spins along [1 0 −0.96] cost 1.13 meV per magnetic atom more, and along b, the hardest, 1.91. The barrier between the first two is K = 3.35 MJ/m³, to within about 0.17 from the k-points and how they are summed.", "In meV per magnetic atom, the energy along [1 0 −0.96] less that along [0.33 0 1] is made of +1.12 from spin–orbit coupling in second variation with smearing, +0.02 from removing the smearing and +0.00 from the dipolar fields between the atoms (without a sample's shape). Half the change in each element's spin–orbit energy is Co −0.01, Ir +0.94. That splits what two elements cause together equally between them, and would add up to the first part if second order were exact.", "Orbital moments are means over a site's atoms, projected on orthogonalised (Löwdin) atomic orbitals, in second variation, and positive where parallel to the atom's spin.", "The dipolar part is summed over the spin density of the run without spin–orbit coupling. It leaves out each atom's field on itself, taking an atom to be all the points that lie nearest to it.", "In its projected form, r²SCAN sees the spin density only along the direction that is being tested, so a tilt of the spins away from that direction has no exchange field.", "The finest k-mesh has 1,728 points. The directions' energies are summed on it by tetrahedra, which have no smearing but converge more slowly with the k-mesh. The density, the spin and orbital moments and the elements' shares have a Gaussian smearing of 0.1 eV. The PAW data and the cutoff, of 627 eV, are the defaults of the DFT code."]}, "run_times": {"this_property": ["r²SCAN single point (16 atoms, 216 k-points, spin-polarised): 30 s on 16 vCPUs (Intel Xeon).", "NumPy and SciPy, dipolar sum over the spin density: 4 s on 16 vCPUs (Intel Xeon).", "r²SCAN single point with force-theorem magnetic anisotropy, continued from the converged state (16 atoms, 216 k-points, 1,728-point k-mesh for the non-self-consistent bands, spin-polarised): 7.0 min on 16 vCPUs (Intel Xeon).", "Together these used 2.0 vCPU-hours."]}}